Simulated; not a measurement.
{"material": "CdS/In₀.₂₅Al₀.₇₅As on InP(110)", "family": "junctions between semiconductors of different families", "design": {"substrate": "InP", "face": "110", "first": "CdS", "second": "In0.25Al0.75As"}, "junction": "CdS/In₀.₂₅Al₀.₇₅As on InP(110)", "substrate": "InP", "face": "110", "method": "VASP. Each layer is strained to the substrate's lattice and relaxed in r²SCAN+rVV10. Its band edges are HSE06's, plus the shift that spin–orbit coupling gives the valence edge in r²SCAN. A superlattice of the two, relaxed in r²SCAN, lines them up. An alloy's conduction edge is the centre of its lowest unfolded valley. Its valence edge comes from the centre of its cell's three top levels, split again by the standard three-band formula, with its parents' calculated splitting under this strain and the cell's own strength of spin–orbit coupling.", "check_against_measurements": {"summary": "Against 14 measured junctions between families, the barrier for holes missed by 0.38 eV on average and by up to 0.75. Ten have germanium or its tin alloy as one side, six of them from one laboratory, and all ten steps came out too large in size. Only two join a III–V to a II–VI, and both came out about 0.2 eV too small. The other two, with silicon and copper chloride, came out 0.6 eV too small, and silicon-rich layers were left out of these rules after that was seen. Ten were measured on (001), where the offset depends on the interface's make-up, and all were calculated on (110). Barriers for electrons missed by 0.34 on average, their changes were no better than predicting none, and the gaps weren't scored.", "properties": {"barrier for holes": {"bar": "missed, with values 0.38 eV off on average against a bar of 0.34, though its error in a change is 0.17 where predicting no change has 0.49", "least_change_taken_as_resolved": "0.65 eV"}}, "failed": {"barrier for electrons": "an error in a change of 0.34 eV, against a bar of 0.17 and 0.33 for predicting no change"}}, "limits": "The atoms are at rest and the interfaces abrupt. Each layer is taken as coherent and uniform, whether or not it could be grown so. This method's gaps are mostly too small, by up to about 0.3 eV in cubic III–V compounds, 0.5 in cubic II–VI ones and 0.9 in ZnO, so it can close a narrow gap that is really open. Real interfaces between families mix and dope each other, which is left out. Against the centre of the top levels in cells of 256 atoms, in r²SCAN without spin–orbit coupling, an alloy's valence edge was mostly within 0.04 eV, but up to 0.12 too low in alloys of very unlike anions, whose highest, partly localised level lay up to 0.18 above it. The small cell also mixes the valleys, so the conduction edge can lie 0.3 eV above the cell's lowest level, and is then uncertain by about 0.1.", "definition": "A barrier is the step in energy that a carrier meets in passing from the first layer into the second, as the mean of the superlattice's two interfaces. For electrons it is the second layer's conduction edge less the first's, and for holes the first layer's valence edge less the second's.", "barriers_eV": {"HSE06": {"electrons": 0.848, "holes": -1.178}, "HSE06 with spin–orbit coupling": {"electrons": 0.848, "holes": -1.222}}, "alignment_as_calculated": "of type II, with electrons in the first layer and holes in the second, whose edges lie 0.86 eV apart", "first_layer": {"material": "CdS", "cell": "four atoms", "unstrained_a_by_Vegards_law_A": 5.863, "mean_strain_in_plane_percent": 0.38, "strain_along_growth_axis_percent": -0.43, "mean_tensile_stress_in_plane_GPa": 0.3, "mean_bond_lengths_A": {"Cd–S": 2.541}, "band_gap_eV": {"HSE06": 2.094, "HSE06 with spin–orbit coupling": 2.087}, "HSE06_valleys_above_conduction_edge_eV": {"Γ": [-0.0], "L": [1.93, 1.93, 1.98, 1.98], "X": [2.35, 2.35, 2.36], "Δ": [2.46, 2.46, 2.47]}, "r2SCAN_splitting_of_top_two_valence_bands_eV": 0.024, "structure_before_relaxing": {"cell_A": [[4.161, 0.0, 0.0], [0.0, 5.885, 0.0], [0.0, 0.0, 4.136]], "symbols": ["Cd", "S", "Cd", "S"], "positions_A": [[0.0, 0.0, 1.034], [0.0, 1.471, 3.102], [2.081, 2.942, 3.102], [2.081, 4.414, 1.034]]}, "structure_after_relaxing": {"cell_A": [[4.161, 0.0, 0.0], [0.0, 5.885, 0.0], [0.0, 0.0, 4.128]], "symbols": ["Cd", "S", "Cd", "S"], "positions_A": [[0.0, -0.005, 1.032], [-0.0, 1.477, 3.096], [2.081, 2.937, 3.096], [2.081, 4.419, 1.032]]}}, "second_layer": {"material": "In0.25Al0.75As", "cell": "one special quasirandom structure of 32 atoms", "unstrained_a_by_Vegards_law_A": 5.771, "mean_strain_in_plane_percent": 1.98, "strain_along_growth_axis_percent": -1.25, "mean_tensile_stress_in_plane_GPa": 3.0, "mean_bond_lengths_A": {"Al–As": 2.488, "In–As": 2.63}, "band_gap_eV": {"HSE06": 1.764, "HSE06 with spin–orbit coupling": 1.713}, "HSE06_valleys_above_conduction_edge_eV": {"Γ": [0.0], "X": [0.19, 0.17, 0.15], "Δ": [0.28, 0.29, 0.26], "L": [0.31, 0.33, 0.57, 0.57]}, "splitting_of_top_two_valence_bands_from_its_parents_under_this_strain_eV": 0.178, "small_cells_own_highest_level_above_the_valence_edge_eV": 0.005, "structure_before_relaxing": {"cell_A": [[8.323, 0.0, 0.0], [0.0, 11.77, 0.0], [0.0, 0.0, 8.066]], "symbols": ["In", "As", "In", "As", "Al", "As", "Al", "As", "Al", "As", "In", "As", "Al", "As", "Al", "As", "Al", "As", "In", "As", "Al", "As", "Al", "As", "Al", "As", "Al", "As", "Al", "As", "Al", "As"], "positions_A": [[0.0, 0.0, 1.008], [0.0, 1.471, 3.025], [2.081, 2.942, 3.025], [2.081, 4.414, 1.008], [0.0, 0.0, 5.041], [0.0, 1.471, 7.058], [2.081, 2.942, 7.058], [2.081, 4.414, 5.041], [0.0, 5.885, 1.008], [0.0, 7.356, 3.025], [2.081, 8.828, 3.025], [2.081, 10.299, 1.008], [0.0, 5.885, 5.041], [0.0, 7.356, 7.058], [2.081, 8.828, 7.058], [2.081, 10.299, 5.041], [4.161, 0.0, 1.008], [4.161, 1.471, 3.025], [6.242, 2.942, 3.025], [6.242, 4.414, 1.008], [4.161, 0.0, 5.041], [4.161, 1.471, 7.058], [6.242, 2.942, 7.058], [6.242, 4.414, 5.041], [4.161, 5.885, 1.008], [4.161, 7.356, 3.025], [6.242, 8.828, 3.025], [6.242, 10.299, 1.008], [4.161, 5.885, 5.041], [4.161, 7.356, 7.058], [6.242, 8.828, 7.058], [6.242, 10.299, 5.041]]}, "structure_after_relaxing": {"cell_A": [[8.323, 0.0, 0.0], [0.0, 11.77, 0.0], [0.0, 0.0, 8.06]], "symbols": ["In", "As", "In", "As", "Al", "As", "Al", "As", "Al", "As", "In", "As", "Al", "As", "Al", "As", "Al", "As", "In", "As", "Al", "As", "Al", "As", "Al", "As", "Al", "As", "Al", "As", "Al", "As"], "positions_A": [[-0.019, -0.05, 0.952], [-0.0, 1.392, 3.116], [2.102, 2.948, 3.034], [2.082, 4.515, 0.915], [-0.015, -0.029, 5.094], [-0.007, 1.596, 6.958], [2.096, 2.971, 7.038], [2.09, 4.535, 5.129], [-0.015, 5.9, 0.963], [-0.099, 7.285, 3.023], [2.095, 8.781, 3.046], [2.182, 10.285, 0.904], [-0.016, 5.904, 5.081], [0.002, 7.413, 7.052], [2.096, 8.8, 7.034], [2.077, 10.374, 5.147], [4.179, -0.039, 0.957], [4.163, 1.306, 3.019], [6.222, 2.948, 3.035], [6.241, 4.492, 0.902], [4.175, -0.035, 5.086], [4.174, 1.509, 7.051], [6.23, 2.959, 7.038], [6.232, 4.512, 5.143], [4.177, 5.897, 0.96], [4.261, 7.261, 3.031], [6.225, 8.787, 3.043], [6.141, 10.198, 0.999], [4.176, 5.895, 5.079], [4.16, 7.39, 7.037], [6.226, 8.793, 7.037], [6.242, 10.287, 5.054]]}}, "superlattice_before_relaxing": {"cell_A": [[8.323, 0.0, 0.0], [0.0, 11.77, 0.0], [0.0, 0.0, 32.631]], "symbols": ["Cd", "S", "Cd", "S", "Cd", "S", "Cd", "S", "Cd", "S", "Cd", "S", "Cd", "S", "Cd", "S", "Cd", "S", "Cd", "S", "Cd", "S", "Cd", "S", "Cd", "S", "Cd", "S", "Cd", "S", "Cd", "S", "Cd", "S", "Cd", "S", "Cd", "S", "Cd", "S", "Cd", "S", "Cd", "S", "Cd", "S", "Cd", "S", "Cd", "S", "Cd", "S", "Cd", "S", "Cd", "S", "Cd", "S", "Cd", "S", "Cd", "S", "Cd", "S", "In", "As", "In", "As", "Al", "As", "Al", "As", "Al", "As", "In", "As", "Al", "As", "Al", "As", "Al", "As", "In", "As", "Al", "As", "Al", "As", "Al", "As", "Al", "As", "Al", "As", "Al", "As", "In", "As", "In", "As", "Al", "As", "Al", "As", "Al", "As", "In", "As", "Al", "As", "Al", "As", "Al", "As", "In", "As", "Al", "As", "Al", "As", "Al", "As", "Al", "As", "Al", "As", "Al", "As"], "positions_A": [[0.0, 11.765, 1.032], [0.0, 1.477, 3.096], [2.081, 2.937, 3.096], [2.081, 4.419, 1.032], [0.0, 11.765, 5.16], [0.0, 1.477, 7.224], [2.081, 2.937, 7.224], [2.081, 4.419, 5.16], [0.0, 11.765, 9.288], [0.0, 1.477, 11.352], [2.081, 2.937, 11.352], [2.081, 4.419, 9.288], [0.0, 11.765, 13.416], [0.0, 1.477, 15.48], [2.081, 2.937, 15.48], [2.081, 4.419, 13.416], [0.0, 5.88, 1.032], [0.0, 7.362, 3.096], [2.081, 8.822, 3.096], [2.081, 10.304, 1.032], [0.0, 5.88, 5.16], [0.0, 7.362, 7.224], [2.081, 8.822, 7.224], [2.081, 10.304, 5.16], [0.0, 5.88, 9.288], [0.0, 7.362, 11.352], [2.081, 8.822, 11.352], [2.081, 10.304, 9.288], [0.0, 5.88, 13.416], [0.0, 7.362, 15.48], [2.081, 8.822, 15.48], [2.081, 10.304, 13.416], [4.161, 11.765, 1.032], [4.161, 1.477, 3.096], [6.242, 2.937, 3.096], [6.242, 4.419, 1.032], [4.161, 11.765, 5.16], [4.161, 1.477, 7.224], [6.242, 2.937, 7.224], [6.242, 4.419, 5.16], [4.161, 11.765, 9.288], [4.161, 1.477, 11.352], [6.242, 2.937, 11.352], [6.242, 4.419, 9.288], [4.161, 11.765, 13.416], [4.161, 1.477, 15.48], [6.242, 2.937, 15.48], [6.242, 4.419, 13.416], [4.161, 5.88, 1.032], [4.161, 7.362, 3.096], [6.242, 8.822, 3.096], [6.242, 10.304, 1.032], [4.161, 5.88, 5.16], [4.161, 7.362, 7.224], [6.242, 8.822, 7.224], [6.242, 10.304, 5.16], [4.161, 5.88, 9.288], [4.161, 7.362, 11.352], [6.242, 8.822, 11.352], [6.242, 10.304, 9.288], [4.161, 5.88, 13.416], [4.161, 7.362, 15.48], [6.242, 8.822, 15.48], [6.242, 10.304, 13.416], [8.304, 11.72, 17.464], [8.322, 1.392, 19.627], [2.102, 2.948, 19.545], [2.082, 4.515, 17.426], [8.307, 11.741, 21.605], [8.315, 1.596, 23.47], [2.096, 2.971, 23.549], [2.09, 4.535, 21.64], [8.308, 5.9, 17.475], [8.223, 7.285, 19.535], [2.095, 8.781, 19.557], [2.182, 10.285, 17.416], [8.307, 5.904, 21.593], [0.002, 7.413, 23.563], [2.096, 8.8, 23.545], [2.077, 10.374, 21.659], [4.179, 11.731, 17.468], [4.163, 1.306, 19.53], [6.222, 2.948, 19.546], [6.241, 4.492, 17.414], [4.175, 11.735, 21.597], [4.174, 1.509, 23.563], [6.23, 2.959, 23.55], [6.232, 4.512, 21.655], [4.177, 5.897, 17.472], [4.261, 7.261, 19.543], [6.225, 8.787, 19.554], [6.141, 10.198, 17.51], [4.176, 5.895, 21.59], [4.16, 7.39, 23.548], [6.226, 8.793, 23.549], [6.242, 10.287, 21.566], [8.304, 11.72, 25.524], [8.322, 1.392, 27.687], [2.102, 2.948, 27.605], [2.082, 4.515, 25.486], [8.307, 11.741, 29.665], [8.315, 1.596, 31.529], [2.096, 2.971, 31.609], [2.09, 4.535, 29.7], [8.308, 5.9, 25.534], [8.223, 7.285, 27.594], [2.095, 8.781, 27.617], [2.182, 10.285, 25.475], [8.307, 5.904, 29.652], [0.002, 7.413, 31.623], [2.096, 8.8, 31.605], [2.077, 10.374, 29.718], [4.179, 11.731, 25.528], [4.163, 1.306, 27.59], [6.222, 2.948, 27.606], [6.241, 4.492, 25.473], [4.175, 11.735, 29.657], [4.174, 1.509, 31.622], [6.23, 2.959, 31.609], [6.232, 4.512, 29.714], [4.177, 5.897, 25.531], [4.261, 7.261, 27.602], [6.225, 8.787, 27.614], [6.141, 10.198, 25.57], [4.176, 5.895, 29.65], [4.16, 7.39, 31.608], [6.226, 8.793, 31.608], [6.242, 10.287, 29.625]]}, "superlattice_after_relaxing": {"cell_A": [[8.323, 0.0, 0.0], [0.0, 11.77, 0.0], [0.0, 0.0, 32.631]], "symbols": ["Cd", "S", "Cd", "S", "Cd", "S", "Cd", "S", "Cd", "S", "Cd", "S", "Cd", "S", "Cd", "S", "Cd", "S", "Cd", "S", "Cd", "S", "Cd", "S", "Cd", "S", "Cd", "S", "Cd", "S", "Cd", "S", "Cd", "S", "Cd", "S", "Cd", "S", "Cd", "S", "Cd", "S", "Cd", "S", "Cd", "S", "Cd", "S", "Cd", "S", "Cd", "S", "Cd", "S", "Cd", "S", "Cd", "S", "Cd", "S", "Cd", "S", "Cd", "S", "In", "As", "In", "As", "Al", "As", "Al", "As", "Al", "As", "In", "As", "Al", "As", "Al", "As", "Al", "As", "In", "As", "Al", "As", "Al", "As", "Al", "As", "Al", "As", "Al", "As", "Al", "As", "In", "As", "In", "As", "Al", "As", "Al", "As", "Al", "As", "In", "As", "Al", "As", "Al", "As", "Al", "As", "In", "As", "Al", "As", "Al", "As", "Al", "As", "Al", "As", "Al", "As", "Al", "As"], "positions_A": [[0.004, 11.746, 0.881], [0.0, 1.293, 3.075], [2.082, 2.751, 3.03], [2.083, 4.265, 0.941], [-0.001, 11.583, 5.136], [0.0, 1.3, 7.197], [2.083, 2.769, 7.179], [2.081, 4.239, 5.097], [-0.0, 11.589, 9.266], [0.001, 1.292, 11.336], [2.084, 2.756, 11.322], [2.083, 4.242, 9.257], [0.003, 11.597, 13.419], [0.001, 1.404, 15.431], [2.088, 2.918, 15.593], [2.087, 4.232, 13.388], [0.002, 5.85, 0.857], [-0.003, 7.174, 3.056], [2.081, 8.632, 3.033], [2.082, 10.17, 0.965], [-0.001, 5.709, 5.134], [-0.0, 7.179, 7.211], [2.082, 8.647, 7.177], [2.081, 10.118, 5.1], [0.0, 5.713, 9.298], [0.001, 7.18, 11.384], [2.08, 8.651, 11.314], [2.083, 10.126, 9.247], [0.004, 5.686, 13.456], [-0.003, 7.204, 15.557], [2.097, 8.723, 15.517], [2.081, 10.124, 13.38], [4.156, 11.755, 0.85], [4.161, 1.285, 3.06], [6.24, 2.749, 3.037], [6.24, 4.275, 0.96], [4.162, 11.588, 5.136], [4.162, 1.293, 7.212], [6.24, 2.767, 7.178], [6.242, 4.238, 5.101], [4.164, 11.596, 9.3], [4.163, 1.282, 11.393], [6.242, 2.754, 11.311], [6.241, 4.243, 9.252], [4.163, 11.586, 13.487], [4.176, 1.324, 15.597], [6.245, 2.913, 15.552], [6.24, 4.242, 13.365], [4.159, 5.852, 0.862], [4.164, 7.175, 3.06], [6.242, 8.644, 3.004], [6.24, 10.176, 0.919], [4.163, 5.708, 5.133], [4.163, 7.18, 7.206], [6.242, 8.651, 7.178], [6.241, 10.114, 5.09], [4.163, 5.715, 9.29], [4.163, 7.188, 11.369], [6.245, 8.657, 11.343], [6.241, 10.12, 9.26], [4.161, 5.687, 13.428], [4.167, 7.172, 15.538], [6.228, 8.744, 15.58], [6.247, 10.121, 13.424], [8.306, 11.775, 17.554], [8.322, 1.567, 19.631], [2.105, 3.118, 19.596], [2.081, 4.688, 17.5], [8.306, 11.905, 21.616], [8.314, 1.757, 23.485], [2.094, 3.132, 23.588], [2.087, 4.701, 21.688], [8.305, 5.998, 17.525], [8.223, 7.452, 19.539], [2.095, 8.941, 19.602], [2.192, 10.416, 17.453], [8.306, 6.067, 21.602], [-0.0, 7.576, 23.572], [2.095, 8.962, 23.583], [2.076, 10.54, 21.697], [4.173, 11.826, 17.523], [4.159, 1.473, 19.536], [6.216, 3.115, 19.591], [6.242, 4.649, 17.472], [4.174, 11.897, 21.606], [4.171, 1.672, 23.568], [6.229, 3.12, 23.589], [6.231, 4.677, 21.699], [4.18, 5.991, 17.518], [4.259, 7.422, 19.548], [6.222, 8.942, 19.618], [6.124, 10.342, 17.605], [4.173, 6.057, 21.604], [4.159, 7.553, 23.561], [6.226, 8.956, 23.586], [6.242, 10.452, 21.612], [8.305, 11.882, 25.542], [8.322, 1.564, 27.703], [2.102, 3.121, 27.66], [2.08, 4.675, 25.525], [8.306, 11.906, 29.672], [8.316, 1.7, 31.564], [2.079, 3.059, 31.611], [2.083, 4.712, 29.771], [8.307, 6.06, 25.538], [8.222, 7.449, 27.585], [2.097, 8.939, 27.674], [2.182, 10.441, 25.521], [8.306, 6.081, 29.642], [0.002, 7.603, 31.562], [2.08, 8.954, 31.646], [2.08, 10.551, 29.775], [4.176, 11.893, 25.528], [4.162, 1.479, 27.575], [6.22, 3.122, 27.669], [6.24, 4.65, 25.516], [4.176, 11.904, 29.626], [4.168, 1.701, 31.523], [6.243, 3.057, 31.641], [6.239, 4.687, 29.799], [4.175, 6.056, 25.54], [4.261, 7.413, 27.608], [6.223, 8.943, 27.639], [6.138, 10.362, 25.602], [4.176, 6.074, 29.668], [4.158, 7.608, 31.572], [6.242, 8.946, 31.604], [6.241, 10.46, 29.643]]}, "run_times": ["r²SCAN+rVV10 relaxation of a strained layer in VASP, 2 runs (4 to 32 atoms): 118 to 911 s each on 16 vCPUs (AMD EPYC, Intel Xeon).", "r²SCAN and HSE06 levels of a strained layer in VASP, 2 runs (4 to 32 atoms): 110 to 967 s each on 16 vCPUs (AMD EPYC).", "r²SCAN levels of a strained layer, without and with spin–orbit coupling, in VASP, 2 runs (4 to 32 atoms): 64 to 335 s each on 16 vCPUs (AMD EPYC, Intel Xeon).", "r²SCAN relaxation of the superlattice in VASP, 2 runs (128 atoms): 5,336 to 6,171 s each on 60 vCPUs (AMD EPYC)."]}